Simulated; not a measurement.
{"step": "H2* → 2 H*", "covered_by": "Pt*, 20 in the cell, or 12.7 a nm²", "face": "PtSi(011)", "about": "Part of a network of reactions for the thermal atomic layer deposition of PtSi on itself. The slab was cut from the crystal at rev-vdW-DF2's lattice (a = 5.657, b = 3.626, c = 5.967 Å), and is 8.2 Å thick, with its lowest 50% of atoms held and Si outermost. In rev-vdW-DF2 it had the lowest surface energy of 37 endings of 9 low-index faces that aren't polar, each in its smallest cell, at chemical potentials midway between those of the film's equilibria with its two neighbouring solids. In rev-vdW-DF2's tests of this slab with Cl, CO and an adatom, a finer k-mesh than the energies' moved an energy of adsorption by up to 0.02 eV (1.4%), and more held layers by 0.11 eV (9.7%), where the percentages are of those energies' mean size.", "method": "Plane-wave PAW DFT in our DFT code. rev-vdW-DF2 made the structures and vibrations, from starts that learned potentials proposed, and r²SCAN+rVV10, optB88-vdW and RPBE are single points on those structures. optB88-vdW is close kin to rev-vdW-DF2, so their agreement shows little. RPBE has no dispersion, so it binds large fragments too weakly, to the slab and to each other. A star marks what is adsorbed. Energies are electronic, with no zero-point energy unless they say so. PET-MAD ran with D3 dispersion. The slab is Pt48Si48, with its lowest 48 atoms held, in a cell of 1.58 nm² by 25 Å, with a dipole correction. Its k-mesh is 2×2 shifted for structures and 2×2 shifted for energies, which are extrapolated from a Gaussian smearing of 0.2 eV. Each energy had a search for lower electronic states. rev-vdW-DF2's also tested for a magnet, and the other methods have spin only where it found one. In a bond or a structure the slab's atoms are marked (s) and the layer's (l), and z is from the slab's highest atom under the layer alone. Atoms count as bonded within 1.22 times the sum of their covalent radii plus 0.1 Å, and hollows of different stacking aren't told apart. Wavenumbers are with the slab held still, so by the reduced mass the stretch of a bond to one of its atoms is too low, by up to about half where that atom is much the lighter. The layer is held still too, so the stretch of a heavy atom's bond to one of its light atoms can be several times too low. The layer serves as the surface. Its atoms stay near their places in the lowest arrangement found in which all touch the slab, and none of the slab's moves by over about 1.8 Å. Each energy is taken against that layer alone. Whatever the equation names is added to the whole layer. Whether such a layer would form, or last at a process's temperature, isn't tested here. Each reactant and product is at its lowest found, in a cell of its own with the whole layer.", "the_layer_alone_in_rev-vdW-DF2": {"copies_by_their_bonds": {"Pt to 1 Pt and 2 Si": 8, "Pt to 2 Pt and 2 Si": 4, "Pt to 1 Pt and 1 Si": 4, "Pt to 3 Pt and 2 Si": 4}, "contacts_of_bonding_length_between_copies": {"Pt–Pt": 40}, "it_rebuilds_the_face": "It moves atoms of the slab by up to about 1.8 Å."}, "search": "The learned potential PET-MAD began 18 scans and 40 guesses with the bonds half made, and refined the lowest. DFT tried 1 of its lowest paths, and a lower one may exist. Moves between sites are taken to be faster than the step.", "known_errors": ["Against 15 barriers of small molecules on Ru, Rh, Ir and NiAl, derived from measurements (three are those of functionals that match molecular beams, one of them RPBE), the mean absolute error was 0.41 eV (46% of the mean size) in rev-vdW-DF2, 0.50 (55%) in r²SCAN+rVV10, 0.35 (39%) in optB88-vdW and 0.16 (18%) in RPBE. On average rev-vdW-DF2 put the 7 from the gas 0.56 eV (77%) too low, the 5 splittings on the surface 0.29 eV (31%) too low and the 3 recombinations 0.28 eV (22%) too high. In rev-vdW-DF2, 29 differences between them of over 0.2 eV (0.87 on average) were 58% off, and 86% had the right sign. So rev-vdW-DF2 missed our pass mark (0.2 eV and 25%, with differences under 50% off and 85% right in sign). RPBE met it. Trends between faces are barely tested. No measured case had a halogen, a precursor or a large ligand, or was on Mo or a silicide.", "That check is of clean faces. Among spectators only two values were checked, water's binding among O on Ru and CO's barrier to burning among O on Rh (with 0.44 of a layer, against the measured 0.5), and the mean absolute error was 0.18 eV (20% of the mean size) in rev-vdW-DF2, 0.33 (37%) in r²SCAN+rVV10, 0.18 (21%) in optB88-vdW and 0.27 (30%) in RPBE. These are too few for a pass.", "A lower arrangement may exist. A fragment that is no step's reactant has seldom had such a start.", "Of 161 random states and tops on covered faces, a search twice as long from another seed found one lower by over 0.1 eV for 29 (18%), by 1.12 eV at most, and only a higher one for 25. It found one for 1 of the 2 that had none.", "In 14 random cases with no spin in the narrower cells, VASP's r²SCAN+rVV10 gave the saddles' heights over their two ends within 0.008 eV of this program's on average (1.0% of their mean size), and 0.04 eV at worst."], "outcome": "The top is a saddle that was converged on DFT's forces, with a negative curvature along its mode. DFT relaxations from its two sides gave the structures before and after it. Those could stop at 0.05 eV/Å, so either may be a shelf and no true minimum.", "top_above_the_reactants_eV": {"covered": {"rev-vdW-DF2": 0.02, "r²SCAN+rVV10": 0.0, "optB88-vdW": 0.06, "RPBE": 0.03, "range": "0.06 eV, of values near zero (0.06 eV without RPBE)"}, "clean": {"rev-vdW-DF2": 0.43, "r²SCAN+rVV10": 0.31, "optB88-vdW": 0.5, "RPBE": 0.5}}, "top_above_the_free_molecule_eV": {"covered": {"rev-vdW-DF2": -0.15, "r²SCAN+rVV10": -0.32, "optB88-vdW": 0.01, "RPBE": 0.12, "range": "0.44 eV, 293% of their mean size (0.33 eV without RPBE)", "signs": "differ, but only by RPBE's"}, "clean": {"rev-vdW-DF2": 0.37, "r²SCAN+rVV10": 0.26, "optB88-vdW": 0.43, "RPBE": 0.51}}, "top_above_the_products_eV": {"covered": {"rev-vdW-DF2": 1.12, "r²SCAN+rVV10": 1.24, "optB88-vdW": 1.15, "RPBE": 1.13, "range": "0.12 eV, 10% of their mean size (0.12 eV without RPBE)"}, "clean": {"rev-vdW-DF2": 1.66, "r²SCAN+rVV10": 1.9, "optB88-vdW": 1.7, "RPBE": 1.7}}, "reaction_energy_eV": {"covered": {"rev-vdW-DF2": -1.1, "r²SCAN+rVV10": -1.24, "optB88-vdW": -1.09, "RPBE": -1.1, "range": "0.15 eV, 13% of their mean size (0.15 eV without RPBE)", "signs": "agree"}, "clean": {"rev-vdW-DF2": -1.23, "r²SCAN+rVV10": -1.59, "optB88-vdW": -1.2, "RPBE": -1.2}}, "rise_of_the_top_from_the_clean_face_eV": {"rev-vdW-DF2": -0.53, "r²SCAN+rVV10": -0.58, "optB88-vdW": -0.42, "RPBE": -0.39, "range": "0.19 eV, 40% of their mean size (0.16 eV without RPBE)", "signs": "agree"}, "rates": {"about": "By transition-state theory, at kT/h over the highest in free energy of the top and the two sides, with no tunnelling, diffusion or count of equivalent paths. Where two fragments meet, a constant is per site, and is to be multiplied by both coverages. The adsorbate's atoms vibrate harmonically on a rigid slab, with imaginary modes and those under 50 cm⁻¹ raised to that, which understates the entropy of what is loosely bound. They leave out the layer's own vibrations and the entropy of its arrangements.", "°C": [200, 300, 400], "forward": {"rev-vdW-DF2_zero_point_change_to_the_top_eV": -0.05, "rev-vdW-DF2_prefactor_over_the_top_at_300_°C_per_s": "9.3e+12", "log10_rate_constant_per_s": {"rev-vdW-DF2": [13.0, 13.1, 13.1], "r²SCAN+rVV10": [13.0, 13.1, 13.1], "optB88-vdW": [12.8, 12.9, 12.9], "RPBE": [13.0, 13.1, 13.1], "range": [0.2, 0.2, 0.2], "range_without_RPBE": [0.2, 0.2, 0.2]}}, "backward": {"rev-vdW-DF2_zero_point_change_to_the_top_eV": -0.03, "rev-vdW-DF2_prefactor_over_the_top_at_300_°C_per_s": "2.0e+13", "log10_rate_constant_per_s": {"rev-vdW-DF2": [1.5, 3.6, 5.2], "r²SCAN+rVV10": [-0.1, 2.4, 4.1], "optB88-vdW": [1.3, 3.5, 5.0], "RPBE": [1.3, 3.6, 5.1], "range": [1.6, 1.2, 1.1], "range_without_RPBE": [1.6, 1.2, 1.1]}}, "from_the_gas": {"about": "Of an ideal gas that is trapped at every collision, and then either leaves or takes this step, on 15 sites a nm².", "collisions_per_site_and_s_at_10_Pa": [57000.0, 52000.0, 48000.0], "log10_chance_per_collision": {"rev-vdW-DF2": [-0.4, -0.5, -0.6], "r²SCAN+rVV10": [0.0, 0.0, -0.1], "optB88-vdW": [-1.7, -1.6, -1.6], "RPBE": [-3.1, -2.7, -2.4], "range": [3.1, 2.7, 2.3], "range_without_RPBE": [1.7, 1.6, 1.5]}}}, "in_rev-vdW-DF2": {"apart": {"H2*": "H to 1 Pt (×2)", "H*": "H to 2 Pt"}, "along_the_path": {"before": {"eV_against_the_top_on_the_structures_mesh": -0.02, "parting_H1–H2_Å": 0.91, "bonded": "H to 1 Pt (×2)"}, "top": {"eV_against_the_top_on_the_structures_mesh": 0.0, "parting_H1–H2_Å": 1.12, "bonded": "H to 1 Pt (×2)"}, "after": {"eV_against_the_top_on_the_structures_mesh": -0.37, "parting_H1–H2_Å": 2.22, "bonded": "H to 2 Pt; H to 1 Pt"}}, "at_the_top": {"bonds_to_the_slab_Å": {"H1–Pt(l)": [1.64], "H2–Pt(l)": [1.64]}, "bader_charge_e": 0.08, "bader_charges_e": {"H1": 0.05, "H2": 0.03}, "work_function_eV": {"the_layer_alone": 5.42, "with_it": 5.3}, "wavenumbers_cm-1": "665i 292 356 377 1915 2006", "structure_Å": "H1 0.00 0.00 1.72; H2 -0.49 -1.01 1.75; Pt(l) -0.29 -0.52 0.20"}}, "notes": ["H2* is bound differently on the clean face (no bond to the slab), so the two faces' values are of unlike states."], "doubts": ["Some of these results are doubtful; see the notes after them."], "notes_on_the_results": {"doubts": ["H2* moves distant atoms of the slab or the layer by up to 1.08 Å, so its energy may include a change of the face itself.", "On PET-MAD 10 of 40 starts of H2* broke up, so it may split as it lands. Its state is only the lowest that stayed whole.", "In rev-vdW-DF2 1 of 5 starts of H2* on the clean face didn't stay as they were. The lowest of those left the surface or changed its bonds, 0.01 eV above the given state.", "H* moves distant atoms of the slab or the layer by up to 1.0 Å, so its energy may include a change of the face itself.", "The top moves distant atoms of the slab or the layer by up to 1.08 Å, so its energy may include a change of the face itself.", "The top is taken against the reactant's rearranged layer too.", "The layer itself may not last. In rev-vdW-DF2 a structure of it in which one of the slab's atoms left its site lay 0.66 eV lower, and was set aside."]}, "run_times": ["a search for a fragment's layers with the learned potential PET-MAD (128 atoms): 9,086 s on 16 vCPUs (AMD EPYC).", "anneals by molecular dynamics, and relaxations with a learned potential, and not DFT (116 atoms): 107 s on one shared H100.", "relaxations with a learned potential, and not DFT (116 atoms): 4 s on one shared H100.", "rev-vdW-DF2 relaxation of a slab in our DFT code, 4 runs (116 atoms): 249 to 370 s each on 16 vCPUs (AMD EPYC, Intel Xeon).", "rev-vdW-DF2 single point on a slab in our DFT code, with a search for lower electronic states, 5 runs (116 to 118 atoms): 46 to 553 s each on 16 vCPUs (AMD EPYC).", "a search for a fragment's poses with the learned potential PET-MAD (118 atoms): 501 s on 16 vCPUs (Intel Xeon).", "a search for a step's saddles with the learned potential PET-MAD (118 atoms): 2,210 s on 16 vCPUs (AMD EPYC).", "rev-vdW-DF2 search for a saddle and its ends in our DFT code, with the learned potential PET-MAD choosing the steps (118 atoms): 934 s on 16 vCPUs (Intel Xeon).", "r²SCAN+rVV10 single point on a slab in our DFT code, with a search for lower electronic states, 3 runs (116 to 118 atoms): 188 to 424 s each on 16 vCPUs (AMD EPYC, Intel Xeon).", "optB88-vdW single point on a slab in our DFT code, with a search for lower electronic states, 3 runs (116 to 118 atoms): 40 to 150 s each on 16 vCPUs (AMD EPYC, Intel Xeon).", "RPBE single point on a slab in our DFT code, with a search for lower electronic states, 3 runs (116 to 118 atoms): 49 to 150 s each on 16 vCPUs (AMD EPYC, Intel Xeon).", "rev-vdW-DF2 force constants of an adsorbate by finite differences in our DFT code (118 atoms): 275 s on 16 vCPUs (AMD EPYC)."]}